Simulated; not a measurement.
{"formula": "C20H20N10NiO2S4", "space_group": "P-1", "property": "refractive index and optical absorption", "method": {"name": "r²SCAN+rVV10 by independent particles, moved to HSE06's gap, without excitons, local fields, phonons or spin–orbit coupling", "program": "dft"}, "notes": ["The onsets rest on HSE06's gap, which is too narrow in such crystals, and leave out excitons, which lower a real edge and so take back much of that error, or reverse it. In our two tests, that gap lay 0.3 and 0.4 eV above the measured edge of absorption.", "Coordinates of k are in the reciprocal axes of the conventional cell."], "caution": "Some of these results are doubtful; see the notes after them.", "values": {"refractive_index_at_long_wavelengths": 1.93, "electronic_permittivity": 3.74, "refractive_index_at_589_nm": 2.01, "refractive_index_at_589_nm_by_polarisation": {"at 28° from a": 1.61, "at 36° from c": 2.15, "at 60° from c": 2.2}, "birefringence_at_long_wavelengths": 0.524, "birefringence_at_589_nm": 0.595, "abbe_number": 16, "onset_of_direct_absorption_at_1_per_μm_eV": 3.17, "onset_above_band_gap_eV": 0.17, "onset_of_direct_absorption_at_10_per_μm_eV": 3.31, "direct_absorption_at_589_nm_per_μm": 0, "efficiency_of_an_ideal_solar_cell_0.5_μm_thick_by_direct_absorption_percent": 2.0}, "structure": {"cell": {"a": 7.323, "b": 7.528, "c": 11.981, "alpha": 93.03, "beta": 106.89, "gamma": 112.65}, "sites": [["Ni", "1a", 0, 0, 0], ["C", "2i", 0.0312, 0.3918, 0.306], ["C", "2i", 0.0562, 0.7488, 0.6305], ["C", "2i", 0.0642, 0.6296, 0.8149], ["C", "2i", 0.0841, 0.3149, 0.4943], ["C", "2i", 0.2391, 0.9157, 0.6852], ["C", "2i", 0.2305, 0.5427, 0.3897], ["C", "2i", 0.2487, 0.7979, 0.8707], ["C", "2i", 0.2839, 0.1191, 0.2848], ["C", "2i", 0.3344, 0.9384, 0.8071], ["C", "2i", 0.4265, 0.3724, 0.1837], ["O", "2i", 0.0633, 0.239, 0.5809], ["N", "2i", 0.2508, 0.4844, 0.4992], ["N", "2i", 0.2955, 0.077, 0.3926], ["N", "2i", 0.3703, 0.6985, 0.3775], ["N", "2i", 0.4165, 0.2982, 0.2812], ["N", "2i", 0.4206, 0.4484, 0.8004], ["H", "2i", 0.0013, 0.4785, 0.1348], ["H", "2i", 0.1857, 0.9501, 0.4008], ["H", "2i", 0.3044, 0.0255, 0.6358], ["H", "2i", 0.3265, 0.8199, 0.9654], ["H", "2i", 0.3018, 0.3843, 0.721], ["H", "2i", 0.3287, 0.7218, 0.2926], ["H", "2i", 0.3746, 0.5628, 0.5772], ["H", "2i", 0.4126, 0.166, 0.4686], ["H", "2i", 0.3956, 0.3935, 0.8727], ["H", "2i", 0.4782, 0.0672, 0.8531], ["S", "2i", 0.1035, 0.9245, 0.1707], ["S", "2i", 0.266, 0.2772, 0.037]], "relaxed_in": "r²SCAN+rVV10", "starting_structure": "a measured one from the Crystallography Open Database"}, "ground_state": {"method": "r²SCAN+rVV10", "program": "dft", "energy_above_hull_meV_per_atom": 144, "magnetic_order": "none"}, "notes_on_the_results": {"notes": ["The shift to HSE06's gap, of 1.37 eV, is probably set by d or f levels. It would then be false for the other transitions, and this spectrum far from the real one.", "Every transition is moved up by 1.37 eV, which makes the least direct gap 3.05 eV, as in HSE06. The band gap in HSE06 is 3.00 eV, and without phonons nothing is absorbed between the two.", "The transition across r²SCAN+rVV10's least direct gap, at a point near k = (−0.53, 0.22, 0.43), is forbidden or nearly so: its Kane energy 2|p|²/m is under 0.01 eV. The first transition at that point whose mean Kane energy is 1 eV or more lies 2.02 eV higher.", "Some polarisation reaches 1 per μm at 3.16 eV, and at 3.34 eV all of them do, a spread of 0.17 eV. The first polarisation lies at 16° from c and the last at 23° from b, 80° apart.", "Up to 10 eV, the mean ε₂, smoothed by 0.1 eV, has 6 peaks, of which the lowest in energy and the most prominent are 0.72 at 3.3 eV, 5.2 at 5.1 eV, 5.2 at 5.6 eV and 2.7 at 8.6 eV.", "Sunlight (AM1.5G) offers 1.8 mA/cm² above the band gap of 3.00 eV, of which a film 500 nm thick on a mirror, with no reflection at its front, absorbs 0.8 by direct transitions. With only the radiative loss of a perfect absorber with that gap, a film's efficiency would be 2.0%.", "If this gap lies between the filled and the empty d levels of Ni, HSE06 may overstate it, since in pyrite it sets such levels over 1 eV farther apart than GW does (Zhang and Jiang, 2021, Front. Chem. 9, 747972). The onsets would then be too high, and the index too low.", "The remaining notes are on the crystal's structure and ground state.", "In our tests on crystals of molecules, so narrow a gap in r²SCAN+rVV10 was typically 40 to 50% narrower than HSE06's."], "on_the_method": {"known_error": "In our test on pyrite, in which so large a shift was set by d levels, this method put the edge of absorption over 1 eV too high."}}, "run_times": {"this_property": ["HSE06 single point with band energies (57 atoms, 18 k-points, bands at 8 k-points): 43 s on 32 vCPUs (Intel Xeon).", "r²SCAN+rVV10 single point with independent-particle optics (57 atoms, 32 k-points, 246 bands, k·p interpolation between the k-points): 93 s on 16 vCPUs (Intel Xeon).", "r²SCAN+rVV10 single point with independent-particle optics (57 atoms, 32 k-points, 1 k-point for the optics, 79 empty bands): 94 s on 16 vCPUs (Intel Xeon).", "Together these used 73 vCPU-minutes."]}}